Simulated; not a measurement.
{"formula": "Y2ScN3", "space_group": "Immm", "property": "point defect", "of": {"defect": "N vacancy", "site": ["N", "4j", 0.5, 0, 0.1577]}, "method": {"name": "r²SCAN supercell at one k-point, searched from several starting structures in PBEsol, corrected for its size, and set against HSE06's band edges", "program": "VASP 6.6.1, with our DFT code for the band edges and the permittivity, and pydefect 0.10.1 for the correction", "known_error": "Seven anion vacancies' levels were 0.6 eV from measured ones on average; formation energies were 0.5 eV off for Schottky and Frenkel pairs, nearly all in halides, and a like calculation of neutral oxygen vacancies was 0.8 eV off."}, "notes": ["Charges from +3 to +1 were calculated, in a supercell of 54 atoms whose images lie 10.1 Å apart. There, at one mean-value k-point, away from Γ, VASP relaxed six defect structures with PBEsol, and then, with r²SCAN, the best at each charge that the defect held. A relaxation stops, often at its first step in the second functional, once it is predicted to gain under 4 meV more in the first or 8 meV in the second, and that gain is counted. One that runs out of steps may have up to 50 meV left. The size correction (after Kumagai and Oba) uses a static permittivity taken as 81 to over 200 by axis. In our DFT code's perturbation theory with r²SCAN a polar vibration is imaginary, at 50i cm⁻¹, so the crystal has no static permittivity of its own, and that vibration is taken as real and very soft. Of two sites it is on the one that is lowest at a charge of +3, by 0.17 eV in PBEsol. Its other charges were started only there, and on another site its levels may differ."], "caution": "Some of these results are doubtful; see the notes after them.", "structure": {"cell": {"a": 3.366, "b": 4.789, "c": 10.121}, "sites": [["Y", "4i", 0, 0, 0.3346], ["Sc", "2a", 0, 0, 0], ["N", "2d", 0.5, 0, 0.5], ["N", "4j", 0.5, 0, 0.1577]], "relaxed_in": "r²SCAN", "starting_structure": "a calculated one from the Alexandria database"}, "values": {"host_band_gap_eV": 1.03, "stable_charges": [3, 2, 1], "further_charges_may_be_stable": true, "transition_levels": [{"charges": "+3/+2", "above_valence_band_eV": 0.27, "below_conduction_band_eV": 0.77}, {"charges": "+2/+1", "above_valence_band_eV": null, "below_conduction_band_eV": null}], "formation_energy_with_fermi_level_at_valence_band_top_eV": {"+3": -3.07, "+2": -2.8, "+1": null}, "formation_energy_with_fermi_level_in_mid_gap_eV": -1.76, "growth_for_these_energies": {"favours_the_defect": "most", "chemical_potentials_from_elements_at_0_K_eV": {"N": -3.92}, "in_equilibrium_with": ["the phases into which the crystal would decompose, in its place", "elemental Y", "solid YN from the Materials Project"]}, "opposite_growth": {"chemical_potentials_from_elements_at_0_K_eV": {"N": -1.03}, "in_equilibrium_with": ["the phases into which the crystal would decompose, in its place", "N₂ gas at 1000 K and 1 bar"], "adds_to_formation_energy_eV": 2.89}, "unpaired_electrons": {"+3": 0, "+2": 1}, "capture_of_a_carrier": {"charge_before": 3, "captures": "electron", "zero_phonon_line_eV": 0.77, "relaxation_energy_eV": 0.45, "mean_phonon_energy_meV": 52, "huang_rhys_factor": 8.6, "classical_barrier_to_nonradiative_capture_eV": 0.05, "emission_peak_if_radiative_eV": null, "emission_width_at_300_K_eV": null}}, "ground_state": {"method": "r²SCAN", "program": "our DFT code", "energy_above_hull_meV_per_atom": 59, "magnetic_order": "none"}, "notes_on_the_results": {"notes": ["By its imaginary polar vibration the perfect crystal would distort at 0 K, and these numbers are for the undistorted form.", "Its formation energy is below zero at every Fermi level, so either the crystal takes up this defect in bulk, or a competing phase that would limit it isn't listed.", "Aligned by the mean electrostatic potential, HSE06's valence-band top lies 0.45 eV below r²SCAN's, and its conduction-band bottom 0.07 eV above r²SCAN's, whose gap is 0.51 eV with the supercell's settings. Unless it is said below, a deep level stays put while those edges move, so its depth changes by that edge's shift.", "The level (+2/+1) isn't given: a further electron may well be held like the one before it, but this method can't show how deeply. It isn't known whether the defect can turn negative.", "At a charge of +3, its 2 nearest Sc (at first 2.32 Å away) move about 0.25 Å outwards, and its 4 nearest Y (at first 2.40 to 2.46 Å away) move about 0.15 Å outwards. At a charge of +2, with one unpaired electron and 73% of the atoms' spin on four Y and two Sc, its 2 nearest Sc (at first 2.32 Å away) move about 0.2 Å outwards, and its 4 nearest Y (at first 2.40 to 2.46 Å away) move about 0.1 Å outwards.", "These energies put the crystal 59 meV per atom above its competing phases of other formulas, so it is taken as level with them, which narrows the chemical potentials' range or fixes them.", "At a charge of +3 the defect can capture an electron from the conduction-band bottom, which frees 0.77 eV. The atoms then move, by 1.0 amu^½ Å in mass-weighted distance, and give 0.45 eV to phonons, so the emission peaks at 0.31 eV. Of that relaxation, 0.28 eV is the correction for the cell's size, mostly for the ions' polarisation beyond it. The motion and its forces are only those within the cell. By the forces that set off that motion, the phonons' mean energy is 52 meV, and so the Huang–Rhys factor is 8.6. That makes the band 0.36 eV wide at half its height in the cold, and 0.41 eV at 300 K. The two states' parabolas cross 0.05 eV up, which is the classical barrier to capture without light. Any error in HSE06's gap passes into these energies. Stiff modes rule the phonons' mean energy, so the Huang–Rhys factor is a lower bound. By these energies so much of what the capture frees goes to phonons that it would hardly give light, so its peak and width are only for information. In our tests in GaN, this method's emission peaks were 0.15 to 0.9 eV too low.", "That near the valence-band top, and at so high a charge, (+3/+2) may not lie in the gap at all, given the error of the correction for the cell's size.", "These further numbers aren't settled. By r²SCAN's own states, at +3, +2 and +1, (+2/+1) lies 0.26 eV inside the conduction band.", "Whether a charge more negative than +1 is stable isn't known, since that turns on an energy that this method can't give.", "These numbers aren't settled, and are only for information. With the Fermi level at the valence-band top, the formation energy came out at −1.77 eV or less at a charge of +1 and −0.74 eV or less at 0. A bound isn't a run's energy, but that of the next charge with a weakly bound carrier added.", "N₂ is taken as no richer than at 1000 K and 1 bar, and all else is at 0 K. No growth is in equilibrium with so unstable a crystal. Its own atoms' chemical potentials are on average 0.06 eV higher than those that are used, and one element's may be many times that, which would shift the formation energies, but not the levels.", "The level (+3/+2) lies inside r²SCAN's own valence band, and would leave the gap if it moved with that edge to HSE06's.", "The remaining notes are on the crystal's structure and ground state.", "In r²SCAN, a gap as narrow as this crystal's is often half the real one, or less."]}, "run_times": {"this_property": ["Our DFT code, r²SCAN single point (6 atoms, 120 k-points): 6 s on 4 vCPUs (AMD EPYC).", "Our DFT code, HSE06 single point with band energies (6 atoms, 243 k-points, bands at 6 k-points): 62 s on 16 vCPUs (AMD EPYC).", "Our DFT code, r²SCAN single point with band energies (6 atoms, 243 k-points, bands at 4 k-points): 6 s on 4 vCPUs (AMD EPYC).", "Our DFT code, r²SCAN DFPT Γ-point phonons, permittivity and Born charges with their ground state (6 atoms, 243 k-points, 1,944-point k-mesh for the density and further k-points of its own for the field's response): 32 s on 16 vCPUs (AMD EPYC).", "pydefect, finite-size charge corrections, 11 runs: 2 to 4 s each on 4 vCPUs, summing to 29 s.", "Its runs, timed or not, include those on the perfect crystal, and any on an element, but not those behind its hull of competing phases."]}}